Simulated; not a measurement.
{"material": "amorphous Ge₃₀Sb₁₀Se₆₀", "family": "selector and phase-change alloys", "design": {"base": "Se", "second": "Sb", "second_percent": 10, "third": "Ge", "third_percent": 30, "fourth": null, "fourth_percent": 0}, "nominal_atomic_percent": {"Ge": 30.0, "Sb": 10.0, "Se": 60.0}, "method": "One cell of this glass, which learned potentials quenched from the melt and DFT then relaxed. One cell's values scatter about the glass's. The melts were cooled under a load, which was chosen to bring six trial glasses near their measured densities. So fast a quench leaves more disorder than a real glass has, and the composition may really crystallise or unmix. VASP then calculated the cells in r²SCAN+rVV10 at one k-point, without spin. A cell counts as relaxed if no force is over 0.15 eV/Å. A learned potential proposes how the ions follow a strain or a field, and directions in which it slides are pinned. That can leave one cell's modulus a fifth too high. The moduli are Voigt's averages, an upper bound. Neighbours are counted within 0.4 Å of the sum of their covalent radii but not across four-membered rings, and their means are over the atoms. The mean bond length averages each kind of bond's median. The formation energy is from the elements' crystals and molecules, whose runs had their own cutoff and k-meshes, with no correction. The electrons' responses are plain r²SCAN's. The spectrum is of independent electrons on a finer mesh, with the empty bands raised by HSE06's shift. Tauc's line is fitted where α is 100,000 to 400,000 per cm. The index is at 1550 nm, from that spectrum alone. The index leaves out the defects' absorption, below the Tauc gap or under 0.25 eV in r²SCAN. A nearly gapless cell's index can be a fifth from the others'.", "check_against_measurements": {"summary": "Against measurements on chalcogenide films and glasses, this method's mean error, and its root-mean-square error in a change, were: density 3% low and 4% (32 cases, and 1 with no value); Young's modulus 14% low and 20% (32 cases); index 7% high and 11% (18 cases); dielectric constant κ 4% high and 24% (8 cases, and 2 with no value); Tauc gap 22% low and 29% (27 cases). Over amorphous materials of all sorts, they were 1% high and 2% for 50 bond lengths, and 1% high and 13% for 53 coordination numbers. Between like materials the Tauc gap did no better than predicting no change. There were too few cases to judge dielectric constant κ. No formation energy or thermal conductivity was compared.", "properties": {"density": {"bar": "met", "least_change_taken_as_resolved": "10%"}, "Young's modulus": {"bar": "missed, with an error in a change of 20%, against a bar of 13% and 44% for predicting no change", "least_change_taken_as_resolved": "22%"}, "refractive index": {"bar": "missed, with an error in a change of 11%, against a bar of 3.5% and 22% for predicting no change", "least_change_taken_as_resolved": "13%"}, "mean bond length": {"bar": "missed, with an error in a change of 2.7% among films, against a bar of 2% and 22% for predicting no change", "least_change_taken_as_resolved": "4%"}, "mean coordination number": {"bar": "missed, with an error in a change of 13% (15% among films), against a bar of 10% and 69% for predicting no change", "least_change_taken_as_resolved": "17%"}}, "failed": {"Tauc gap, between like materials": "an error in a change of 29%, against a bar of 9% and 24% for predicting no change"}}, "atoms_in_the_cell": {"Ge": 30, "Sb": 10, "Se": 60}, "density_g_per_cm3": 4.779, "youngs_modulus_gpa": 22.579, "mean_coordination": 2.74, "mean_bond_length_angstrom": 2.458, "formation_energy_ev_per_atom": -0.192, "static_dielectric_constant": 15.585, "refractive_index": 2.96, "tauc_gap_ev": 1.419, "bulk_modulus_gpa": 17.684, "shear_modulus_gpa": 8.771, "electronic_dielectric_constant": 8.358, "hse06_gap_between_levels_at_gamma_ev": 1.531, "failures": [], "structure_from_the_learned_potential": {"cubic_cell_side_angstrom": 14.055, "positions_angstrom": {"Ge": [[5.96, 13.458, 13.698], [9.023, 3.487, 9.726], [13.873, 12.239, 1.429], [5.604, 4.811, 10.754], [8.35, 0.227, 8.629], [12.215, 5.498, 10.636], [9.548, 1.003, 5.532], [4.984, 3.375, 3.691], [4.959, 10.121, 11.854], [4.456, 7.281, 5.332], [11.276, 9.908, 9.421], [0.868, 7.279, 3.881], [8.368, 11.699, 5.142], [3.111, 1.71, 0.936], [3.481, 7.175, 9.052], [0.7, 3.756, 2.601], [13.908, 11.11, 11.373], [1.593, 13.457, 9.281], [6.068, 10.644, 5.32], [7.329, 4.36, 0.815], [10.634, 3.072, 13.344], [10.847, 6.391, 8.698], [2.851, 0.884, 3.302], [0.091, 2.478, 10.227], [8.373, 13.538, 12.666], [2.502, 2.915, 9.787], [13.787, 1.435, 13.77], [0.114, 8.74, 0.595], [6.622, 11.576, 8.766], [7.372, 5.253, 3.99]], "Sb": [[3.617, 11.341, 1.83], [0.319, 4.953, 7.041], [4.118, 0.913, 7.347], [4.367, 7.019, 13.4], [0.053, 8.884, 7.461], [11.078, 10.568, 12.994], [10.887, 7.322, 1.003], [10.497, 0.086, 1.499], [8.285, 8.52, 3.822], [12.761, 0.78, 4.808]], "Se": [[0.144, 9.308, 4.854], [6.802, 2.835, 10.389], [9.902, 4.79, 1.034], [5.181, 1.743, 13.887], [13.317, 5.554, 3.301], [1.828, 11.176, 9.758], [7.511, 3.044, 3.146], [7.71, 1.708, 6.89], [1.639, 2.603, 4.464], [2.377, 4.018, 0.943], [8.811, 11.994, 7.632], [12.945, 8.843, 10.706], [2.245, 5.894, 5.177], [10.152, 11.567, 10.701], [1.8, 13.839, 6.942], [3.236, 3.401, 7.593], [1.275, 10.298, 13.317], [9.515, 8.486, 13.18], [1.735, 0.205, 13.737], [6.611, 6.209, 12.392], [11.216, 13.886, 6.724], [9.889, 4.775, 11.53], [13.855, 3.377, 12.393], [5.577, 6.133, 8.817], [8.6, 1.665, 13.921], [12.148, 13.806, 13.434], [13.028, 2.296, 1.799], [12.583, 9.964, 1.823], [4.954, 11.808, 7.082], [6.36, 6.367, 2.166], [12.414, 6.795, 6.763], [4.837, 0.955, 4.66], [10.853, 2.564, 4.356], [9.211, 4.816, 7.769], [4.451, 9.801, 3.775], [10.025, 1.309, 9.924], [13.089, 6.836, 13.732], [3.205, 8.343, 11.261], [3.349, 0.723, 10.294], [6.944, 8.582, 6.128], [8.432, 13.721, 3.883], [6.506, 13.617, 9.959], [10.106, 10.181, 4.681], [4.211, 12.325, 12.294], [9.321, 11.968, 0.562], [3.492, 8.681, 7.303], [2.01, 7.961, 1.899], [3.47, 4.21, 11.594], [1.934, 12.743, 3.454], [5.77, 4.794, 5.704], [1.367, 5.942, 9.253], [9.584, 8.405, 8.706], [5.547, 9.253, 14.008], [12.135, 12.774, 3.294], [13.568, 0.181, 10.135], [12.543, 3.594, 8.9], [5.751, 12.72, 1.938], [12.395, 10.824, 7.522], [9.416, 6.308, 4.578], [6.645, 9.684, 10.199]]}}, "structure_relaxed_by_dft": {"cubic_cell_side_angstrom": 14.139, "positions_angstrom": {"Ge": [[6.055, 13.755, 14.069], [9.09, 3.703, 9.89], [13.985, 12.497, 1.579], [5.571, 4.863, 10.699], [9.079, 14.113, 8.915], [12.276, 5.604, 10.677], [9.681, 0.968, 5.786], [5.084, 3.259, 3.558], [4.588, 10.369, 11.319], [4.487, 7.791, 5.338], [11.414, 9.897, 9.607], [0.913, 7.276, 4.032], [8.318, 11.716, 5.167], [3.039, 1.793, 1.017], [3.383, 7.099, 8.887], [0.669, 3.834, 2.655], [14.107, 11.102, 11.671], [1.62, 13.525, 9.346], [6.034, 10.74, 5.427], [7.572, 4.474, 0.775], [10.652, 2.94, 12.872], [10.974, 6.401, 8.69], [2.637, 0.811, 3.279], [0.146, 2.528, 10.343], [8.303, 13.753, 12.735], [2.562, 2.801, 9.823], [13.815, 1.613, 13.88], [0.284, 8.732, 0.74], [6.808, 11.643, 8.791], [7.381, 5.135, 4.008]], "Sb": [[3.964, 11.154, 1.018], [0.259, 4.862, 6.939], [4.181, 0.832, 7.242], [4.172, 7.191, 13.196], [14.125, 8.794, 7.504], [11.132, 10.726, 13.231], [10.979, 7.368, 1.204], [10.472, 0.271, 1.462], [8.077, 8.464, 3.831], [12.868, 0.705, 4.822]], "Se": [[0.048, 9.289, 4.924], [6.874, 2.944, 10.398], [10.131, 4.923, 1.003], [5.265, 1.931, 0.262], [13.402, 5.605, 3.425], [1.744, 11.245, 9.864], [7.649, 3.013, 2.971], [8.0, 1.58, 7.283], [1.639, 2.659, 4.481], [2.329, 4.111, 0.996], [8.857, 11.557, 7.507], [13.114, 8.884, 10.892], [2.295, 5.989, 5.398], [10.285, 11.596, 10.848], [1.845, 13.775, 6.986], [3.121, 3.295, 7.587], [1.569, 9.983, 13.329], [9.618, 8.632, 13.467], [1.68, 0.389, 13.743], [6.464, 6.349, 12.335], [11.465, 13.994, 6.876], [9.863, 5.145, 11.622], [13.917, 3.538, 12.473], [5.463, 6.033, 8.651], [8.614, 1.822, 13.899], [12.056, 0.084, 13.411], [13.032, 2.456, 1.813], [12.969, 10.112, 1.94], [5.013, 11.908, 7.24], [6.32, 6.276, 2.211], [12.431, 6.778, 6.71], [4.717, 0.765, 4.522], [10.957, 2.49, 4.47], [9.363, 4.812, 7.81], [4.31, 10.052, 4.018], [10.27, 1.746, 10.496], [13.197, 6.91, 13.996], [2.974, 8.153, 11.014], [3.5, 0.608, 10.239], [6.921, 8.619, 6.241], [8.496, 13.83, 4.099], [6.832, 13.655, 10.027], [9.96, 10.215, 4.34], [4.14, 12.715, 13.035], [9.368, 12.166, 0.597], [3.408, 8.877, 7.386], [2.119, 7.895, 2.072], [3.505, 4.127, 11.602], [1.746, 12.778, 3.368], [5.818, 4.509, 5.638], [1.285, 5.866, 9.125], [9.702, 8.369, 8.968], [5.499, 9.406, 13.67], [12.037, 12.914, 3.215], [13.714, 0.229, 10.239], [12.684, 3.65, 9.0], [5.956, 12.516, 2.0], [12.412, 10.746, 7.602], [9.334, 6.34, 4.628], [6.67, 9.696, 10.082]]}}, "run_times": ["melt and quench on a learned NEP in LAMMPS, and an anneal on PET-MAD-S 1.6, 6 runs (100 atoms): 784 to 917 s each on 4 vCPUs (AMD EPYC, Intel Xeon).", "r²SCAN+rVV10 relaxation in VASP, 6 runs (100 atoms): 1,057 to 1,632 s each on 16 vCPUs (AMD EPYC).", "r²SCAN response to a field in VASP, 4 runs (100 atoms): 1,348 to 2,447 s each on 16 vCPUs (AMD EPYC, Intel Xeon).", "r²SCAN+rVV10 force constants in VASP, 3 runs (100 atoms): 590 to 809 s each on 16 vCPUs (AMD EPYC, Intel Xeon).", "r²SCAN+rVV10 elastic constants in VASP, 6 runs (100 atoms): 814 to 1,536 s each on 16 vCPUs (AMD EPYC, Intel Xeon).", "HSE06 levels in VASP, 4 runs (100 atoms): 140 to 234 s each on 16 vCPUs (AMD EPYC, Intel Xeon).", "r²SCAN optical spectrum in VASP, 4 runs (100 atoms): 343 to 586 s each on 16 vCPUs (AMD EPYC, Intel Xeon).", "r²SCAN+rVV10 force constants in VASP, with no result: 280 s on 16 vCPUs (Intel Xeon)."]}